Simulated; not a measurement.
{"formula": "ZrW2O8", "space_group": "P2_13", "property": "phonon spectrum", "method": {"name": "harmonic phonons by finite displacements in r²SCAN", "program": "The DFT code for the forces and phonopy 4.13 for the interpolation, with our own scripts for the force constants and sums", "known_error": "In our tests of r²SCAN on insulators without moments, the highest optical frequency at Γ, without any longitudinal shift, was typically 1.3% from the measured one (91 crystals) and the entropy at 298 K 1.2% (62), with nine in ten within about 6 and 4%, but one soft polar mode was 30% too low."}, "notes": ["The force constants are from frozen waves at 4 distinct wavevectors, on a superlattice that is at least 18 Å across.", "The LO–TO splitting is from Born charges and ε∞ found by perturbation theory with r²SCAN.", "The sums over the modes are given whether or not the crystal survives to each temperature, and leave out anharmonicity and thermal expansion.", "An instability between the calculated wavevectors could be missed, as could a weak one to a uniform strain.", "The Debye temperature is that of a Debye spectrum with the same mean frequency, and can lie far from the usual one, which rests on the sound waves.", "The dispersion's lines are in the reciprocal axes of the conventional cell, and run from Γ up to the wave that doubles the primitive cell. A point with * is interpolated, which is least sure for the lowest branches, and can make a real mode imaginary. At ζ = 0 the longitudinal modes have their shift for that direction. Only the lowest and the highest modes are listed, and … stands for the rest.", "The values leave out spin–orbit coupling.", "The remaining notes are on the crystal's structure and ground state.", "In a wide-gap oxide of Ti, V, Nb, Ta, Mo or W, the gap in r²SCAN is typically 0 to 15% below the measured edge of absorption, by our tests."], "caution": "The crystal's structure or ground state is in some doubt; see the notes after the results.", "structure": {"cell": {"a": 9.21}, "sites": [["Zr", "4a", 0.2516, 0.2516, 0.2516], ["W", "4a", 0.5914, 0.5914, 0.5914], ["W", "4a", 0.8497, 0.8497, 0.8497], ["O", "4a", 0.484, 0.484, 0.484], ["O", "4a", 0.7409, 0.7409, 0.7409], ["O", "12b", 0.036, 0.8064, 0.8166], ["O", "12b", 0.0442, 0.3036, 0.188]], "relaxed_in": "r²SCAN", "starting_structure": "a measured one from the Crystallography Open Database"}, "values": {"has_imaginary_modes": false, "highest_frequency_cm-1": 1040, "optical_frequencies_at_gamma_cm-1": [39, 39, 39, 41, 41, 54, 62, 62, 62, 68, 68, 68, 73, 74, 74, 74, 92, 92, 92, 96, 96, 101, 101, 101, 128, 130, 130, 130, 144, 144, 162, 162, 162, 170, 170, 174, 174, 174, 180, 180, 180, 191, 191, 191, 208, 229, 229, 229, 237, 237, 239, 239, 239, 243, 260, 260, 260, 286, 286, 289, 290, 290, 290, 299, 299, 299, 300, 300, 300, 305, 305, 305, 309, 309, 318, 318, 318, 332, 332, 333, 333, 333, 339, 339, 339, 352, 359, 359, 359, 383, 383, 383, 385, 385, 391, 391, 391, 733, 733, 733, 737, 737, 754, 754, 754, 794, 794, 796, 796, 796, 863, 870, 870, 870, 908, 908, 908, 937, 1002, 1002, 1002, 1017, 1017, 1017, 1034, 1036, 1036, 1036, 1036], "frequencies_at_zone_boundary_cm-1": {"X": [30, 30, 35, 35, 43, 43, 53, 53, 58, 58, 60, 60, 69, 69, 78, 78, 86, 86, 91, 91, 93, 93, 98, 98, 108, 108, 115, 115, 128, 128, 131, 131, 153, 153, 162, 162, 167, 167, 175, 175, 178, 178, 182, 182, 184, 184, 195, 195, 227, 227, 234, 234, 235, 235, 247, 247, 252, 252, 256, 256, 286, 286, 290, 290, 293, 293, 294, 294, 305, 305, 306, 306, 310, 310, 311, 311, 313, 313, 319, 319, 327, 327, 333, 333, 337, 337, 340, 340, 359, 359, 368, 368, 384, 384, 387, 387, 390, 390, 398, 398, 734, 734, 735, 735, 747, 747, 769, 769, 793, 793, 796, 796, 861, 861, 864, 864, 900, 900, 923, 923, 986, 986, 1007, 1007, 1014, 1014, 1024, 1024, 1038, 1038, 1039, 1039], "M": [34, 34, 35, 35, 48, 48, 49, 49, 63, 63, 64, 64, 74, 74, 80, 80, 90, 90, 92, 92, 99, 99, 101, 101, 113, 113, 118, 118, 126, 126, 130, 130, 148, 148, 156, 156, 165, 165, 167, 167, 181, 181, 181, 181, 186, 186, 191, 191, 225, 225, 232, 232, 236, 236, 241, 241, 255, 255, 260, 260, 288, 288, 288, 288, 291, 291, 294, 294, 298, 298, 304, 304, 310, 310, 311, 311, 317, 317, 324, 324, 326, 326, 329, 329, 335, 335, 336, 336, 366, 366, 376, 376, 388, 388, 391, 391, 392, 392, 393, 393, 732, 732, 735, 735, 747, 747, 767, 767, 793, 793, 796, 796, 861, 861, 864, 864, 907, 907, 917, 917, 994, 994, 1001, 1001, 1015, 1015, 1021, 1021, 1039, 1039, 1040, 1040], "R": [41, 41, 41, 41, 48, 48, 48, 48, 53, 53, 53, 53, 82, 82, 82, 82, 92, 92, 92, 92, 102, 102, 102, 102, 117, 117, 117, 117, 128, 128, 128, 128, 147, 147, 147, 147, 165, 165, 165, 165, 178, 178, 178, 178, 194, 194, 194, 194, 223, 223, 223, 223, 242, 242, 242, 242, 252, 252, 252, 252, 291, 291, 291, 291, 292, 292, 292, 292, 301, 301, 301, 301, 304, 304, 304, 304, 320, 320, 320, 320, 325, 325, 325, 325, 334, 334, 334, 334, 385, 385, 385, 385, 388, 388, 388, 388, 391, 391, 391, 391, 733, 733, 733, 733, 753, 753, 753, 753, 797, 797, 797, 797, 864, 864, 864, 864, 912, 912, 912, 912, 998, 998, 998, 998, 1017, 1017, 1017, 1017, 1040, 1040, 1040, 1040]}, "dispersion_cm-1": {"(ζ, 0, 0)": {"ζ = 0": [0, 0, 0, 39, 39, 41, 41, 41, 54, 62, 62, 63, 68, 68, 68, 73, 75, 75, 76, 92, 92, 93, 96, 96, 101, 101, "…", 1017, 1017, 1018, 1034, 1036, 1036, 1036, 1036], "ζ = 1/4*": [19, 20, 36, 37, 42, 45, 48, 50, 51, 53, 58, 63, 67, 68, 74, "…", 1030, 1037, 1037, 1037, 1039], "ζ = 1/2": [30, 30, 35, 35, 43, 43, 53, 53, 58, 58, 60, 60, 69, 69, 78, 78, 86, 86, 91, 91, 93, 93, 98, 98, 108, 108, 115, 115, 128, 128, "…", 1007, 1007, 1014, 1014, 1024, 1024, 1038, 1038, 1039, 1039]}, "(ζ, ζ, 0)": {"ζ = 0": [0, 0, 0, 39, 39, 41, 41, 41, 54, 62, 62, 63, 68, 68, 68, 73, 75, 75, 76, 92, 92, 93, 96, 96, 101, 101, "…", 1017, 1017, 1018, 1034, 1036, 1036, 1036, 1036], "ζ = 1/4*": [25, 27, 33, 36, 40, 45, 51, 53, 55, 57, 60, 63, 68, 72, 78, "…", 1020, 1027, 1037, 1038, 1038, 1040], "ζ = 1/2": [34, 34, 35, 35, 48, 48, 49, 49, 63, 63, 64, 64, 74, 74, 80, 80, 90, 90, 92, 92, 99, 99, 101, 101, 113, 113, 118, 118, 126, 126, "…", 1001, 1001, 1015, 1015, 1021, 1021, 1039, 1039, 1040, 1040]}, "(ζ, ζ, ζ)": {"ζ = 0": [0, 0, 0, 39, 39, 41, 41, 41, 54, 62, 62, 63, 68, 68, 68, 73, 75, 75, 76, 92, 92, 93, 96, 96, 101, 101, "…", 1017, 1017, 1018, 1034, 1036, 1036, 1036, 1036], "ζ = 1/4*": [27, 29, 33, 36, 38, 41, 47, 49, 52, 62, 64, 68, 75, 77, 78, "…", 1025, 1038, 1038, 1039, 1040], "ζ = 1/2": [41, 41, 41, 41, 48, 48, 48, 48, 53, 53, 53, 53, 82, 82, 82, 82, 92, 92, 92, 92, 102, 102, 102, 102, 117, 117, 117, 117, 128, 128, 128, 128, 147, 147, 147, 147, 165, 165, 165, 165, 178, 178, 178, 178, 194, 194, 194, 194, 223, 223, 223, 223, 242, 242, 242, 242, 252, 252, 252, 252, "…", 864, 864, 864, 864, 912, 912, 912, 912, 998, 998, 998, 998, 1017, 1017, 1017, 1017, 1040, 1040, 1040, 1040]}}, "density_of_states": {"bin_width_cm-1": 100, "percent_of_modes": [17, 19, 16, 23, 0, 0, 0, 9, 3, 4, 8]}, "mean_frequency_cm-1": 379, "mean_frequency_by_element_cm-1": {"Zr": 225, "W": 204, "O": 442}, "debye_temperature_of_the_mean_frequency_K": 727, "widest_gap_cm-1": 327, "branch_groups": [{"branches": 48, "range_cm-1": [0, 208], "kinetic_energy_percent": {"O": 56, "W": 35}}, {"branches": 12, "range_cm-1": [221, 276], "kinetic_energy_percent": {"O": 51, "Zr": 42}}, {"branches": 28, "range_cm-1": [285, 340], "kinetic_energy_percent": {"O": 81, "W": 12}}, {"branches": 12, "range_cm-1": [352, 404], "kinetic_energy_percent": {"O": 89}}, {"branches": 4, "range_cm-1": [731, 737], "kinetic_energy_percent": {"O": 89, "W": 10}}, {"branches": 4, "range_cm-1": [746, 781], "kinetic_energy_percent": {"O": 89, "W": 11}}, {"branches": 4, "range_cm-1": [792, 797], "kinetic_energy_percent": {"O": 89, "W": 10}}, {"branches": 4, "range_cm-1": [855, 871], "kinetic_energy_percent": {"O": 91}}, {"branches": 4, "range_cm-1": [892, 937], "kinetic_energy_percent": {"O": 92}}, {"branches": 12, "range_cm-1": [969, 1040], "kinetic_energy_percent": {"O": 96}}], "zero_point_energy_meV_per_atom": 70.5, "vibrational_free_energy_meV_per_atom": {"50 K": 70, "100 K": 67, "200 K": 54, "298 K": 34, "600 K": -64, "1000 K": -247}, "vibrational_entropy_J_per_K_mol_atoms": {"50 K": 3.0, "100 K": 7.8, "200 K": 16.5, "298 K": 23.4, "600 K": 37.9, "1000 K": 49.8}, "isochoric_heat_capacity_J_per_K_mol_atoms": {"50 K": 4.6, "100 K": 9.6, "200 K": 15.6, "298 K": 18.6, "600 K": 22.6, "1000 K": 24.0}, "isochoric_specific_heat_at_298_K_J_per_g_K": 0.348, "mean_on_site_force_constant_N_per_m": {"Zr": 329, "W": 1037, "O": 281}, "rms_displacement_along_one_axis_at_298_K_Å": {"Zr": 0.083, "W": 0.092, "O": 0.147}, "rms_displacement_along_one_axis_at_0_K_Å": {"Zr": 0.035, "W": 0.032, "O": 0.069}}, "measured": ["The measured heat capacity is 18.82 J/(K·mol of atoms), at 298 K, by calorimetry (quoted by Weck et al., 2017).", "The measured standard entropy is 23.45 J/(K·mol of atoms), from the measured heat capacity (quoted by Weck et al., 2017).", "The measured highest Raman-active phonon that isn't an LO mode is 1030 cm⁻¹, at 298 K, by Raman scattering (Weck et al., 2017).", "A measured heat capacity is at constant pressure, and so tends to lie above one at constant volume. It also includes any share of the spins and of the conduction electrons.", "A measured entropy includes any share of the spins and of the conduction electrons, and what expansion adds, which a value at a fixed volume leaves out.", "A measured frequency includes anharmonicity, which a harmonic one leaves out, and a mode that the measurement doesn't see can lie higher.", "Measured: Debye temperature 311 K (calorimetric, low-temperature heat capacity).", "Measured: heat capacity 207.01 J/(mol K) (α, 298.15 K).", "Measured: heat capacity 207.01 J/(mol K), or 18.819 J/(K·mol of atoms) (α, 298.15 K).", "Measured: standard entropy 257.96 J/(mol K) (α, 298.15 K)."], "ground_state": {"method": "r²SCAN", "program": "dft", "energy_above_hull_meV_per_atom": 47, "magnetic_order": "none"}, "notes_on_the_results": {"notes": ["The optical frequencies at Γ are without the shift of the longitudinal modes, which takes none above the highest.", "The zone's boundary is listed only where a wave doubles the cell. The softest mode there has 58% of its kinetic energy on W, 28% on O and 14% on Zr, and moves the atoms mostly across the wavevector. O moves furthest.", "The remaining notes are on the crystal's structure and ground state.", "Another structure of this formula, one built by analogy with a form of ZrMo₂O₈, in space group C2/m, lies 5 meV per atom below the crystal."]}, "run_times": {"this_property": ["r²SCAN single point (44 atoms, 16 k-points): 25 s on 4 vCPUs (AMD EPYC).", "r²SCAN single point, 99 runs: from 17 s (44 atoms, 16 k-points) to 56 s (88 atoms, 8 k-points) on 16 vCPUs, summing to 50 min.", "r²SCAN DFPT permittivity and Born charges with their ground state (44 atoms, 3×3×3 k-mesh, further k-points of its own for the field's response): 39 s on 16 vCPUs (AMD EPYC).", "phonopy, phonon spectrum and thermal properties from given force constants (44 atoms): 6 s on 4 vCPUs (AMD EPYC).", "phonopy, phonon density of states from given force constants (44 atoms): 2 s on 4 vCPUs (Intel Xeon).", "phonopy, phonon dispersion from given force constants (44 atoms): 3 s on 4 vCPUs (Intel Xeon).", "Together these used 13 vCPU-hours."]}}